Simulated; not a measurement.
{"formula": "Mg2V(PO4)(P2O7)", "space_group": "P2_1/c", "property": "magnetic ground state among collinear orders", "method": {"name": "r²SCAN+U (U = 1 eV on V)", "program": "dft", "known_error": "On oxides and halides with a U in our tests, it told rightly whether a magnet has a net moment or is an antiferromagnet in 158 of 184, missed measured ordered moments by 0.3 μB on average, and gave an order to 10 of 11 that really have none. Its competing phases and elements may have used any of our builds. Put on one zero, their energies agreed within 0.13 meV per atom in nine of ten, but about one magnetic run in fifty ended in another state."}, "notes": ["The moments are spins alone, and a site's is that within a sphere whose radius is about 0.4 of its atom's shortest bond.", "In our tests on oxides, the gap in r²SCAN with a U missed measured ones by 0.5 eV on average, and was about as often too wide as too narrow."], "caution": "Some of these results are doubtful; see the notes after them.", "values": {"magnetic_order": "ferromagnetic", "kind_of_order_is_decided_in_this_method": false, "net_moment_μB_per_formula_unit": 2.0, "magnetisation_T": 0.12, "site_moments_μB": {"V": 1.53}, "list_of_orders": [{"order": "spins opposed in all of the V–V pairs at 5.26 Å, none at 5.62 Å and none at 6.29 Å", "energy_meV_per_magnetic_atom": -0.1}, {"order": "parallel spins", "energy_meV_per_magnetic_atom": 0}, {"order": "spins opposed in all of the V–V pairs at 5.26 Å, half at 5.62 Å and none at 6.29 Å", "energy_meV_per_magnetic_atom": 0.1}, {"order": "spins opposed in all of the V–V pairs at 5.26 Å, none at 5.62 Å and all at 6.29 Å", "energy_meV_per_magnetic_atom": 0.1}]}, "structure": {"cell": {"a": 6.29, "b": 7.03, "c": 17.918, "beta": 98.47}, "sites": [["Mg", "4e", 0.1012, 0.1026, 0.0758], ["Mg", "4e", 0.1578, 0.0404, 0.7381], ["V", "4e", 0.4342, 0.665, 0.1263], ["P", "4e", 0.091, 0.1864, 0.4079], ["P", "4e", 0.3092, 0.037, 0.2163], ["P", "4e", 0.3278, 0.671, 0.9432], ["O", "4e", 0.0457, 0.1589, 0.9633], ["O", "4e", 0.116, 0.6072, 0.137], ["O", "4e", 0.1504, 0.574, 0.7549], ["O", "4e", 0.1781, 0.6905, 0.3993], ["O", "4e", 0.1918, 0.0177, 0.46], ["O", "4e", 0.2111, 0.2252, 0.1855], ["O", "4e", 0.2456, 0.2514, 0.355], ["O", "4e", 0.349, 0.5643, 0.6425], ["O", "4e", 0.4154, 0.7427, 0.0215], ["O", "4e", 0.4677, 0.5688, 0.2344], ["O", "4e", 0.4927, 0.0984, 0.5976]], "relaxed_in": "r²SCAN+U (U = 1 eV on V)", "starting_structure": "a calculated one from the Materials Project"}, "ground_state": {"method": "r²SCAN+U", "program": "dft", "energy_above_hull_meV_per_atom": 75}, "notes_on_the_results": {"notes": ["By their coarse meshes of k-points, the list's energies can be several meV off.", "The lowest orders that were compared lie within 1 meV per magnetic atom of each other, so in this method the crystal would order only below about 10 K, if at all, unless other pairs of spins couple more strongly.", "The magnetic order is undecided, since the lowest states are too close to rank with confidence. One of them has opposed spins and no net moment, and the values are for another.", "No state is clearly lower than this one, of those found from 14 collinear starts. The list's distances and energies, per V, are from rougher runs with fewer k-points, on the structure relaxed from parallel spins. With the full k-points, and relaxed only where that promised a gain, the best other state lies 0.1 meV per V lower. That is so slight that parallel spins are shown by convention. The gap depends on the order: in r²SCAN+U and on the same k-points, another state, with opposed spins and no net moment, has a gap that is 0.12 eV wider. The list leaves out further states, from +0.1 up.", "The electrons with a U may settle in several states, and this is the lowest that a search found in this cell."]}}